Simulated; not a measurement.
{"step": "CH2NH* → CH2N* + H*", "face": "θ-CuAl₂(001)", "about": "Part of a network of reactions for the thermal atomic layer deposition of CuAl2 on itself. The slab was cut from the crystal at rev-vdW-DF2's lattice (a = 6.044, c = 4.870 Å), and is 7.1 Å thick, with its lowest 55% of atoms held and Al outermost. In rev-vdW-DF2 it had the lowest surface energy of 29 endings of 9 low-index faces that aren't polar, each in its smallest cell, at chemical potentials midway between those of the film's equilibria with its two neighbouring solids. In rev-vdW-DF2's tests of this slab with Cl, CO and an adatom, a finer k-mesh than the energies' moved an energy of adsorption by up to 0.07 eV (5.8%), a wider cell (where the site was the same) by 0.02 eV (1.8%), and more held layers by 0.10 eV (8.0%), where the percentages are of those energies' mean size. The film is taken to be this form of the crystal, though it may grow in another, or be amorphous.", "method": "Plane-wave PAW DFT in our DFT code. rev-vdW-DF2 made the structures and vibrations, from starts that learned potentials proposed, and r²SCAN+rVV10, optB88-vdW and RPBE are single points on those structures. optB88-vdW is close kin to rev-vdW-DF2, so their agreement shows little, and RPBE has no dispersion, so it binds large fragments too weakly. A star marks what is adsorbed. Each fragment is alone in its cell on a clean face, where a film that grows is crowded and rough. Energies are electronic, with no zero-point energy unless they say so. The slab is Al64Cu24, with its lowest 48 atoms held, in a cell of 1.46 nm² by 22.5 Å, with a dipole correction. Its k-mesh is 3×3 for structures and 3×3 for energies, which are extrapolated from a Gaussian smearing of 0.2 eV. Each energy had a search for lower electronic states. rev-vdW-DF2's also tested for a magnet, and the other methods have spin only where it found one. Wavenumbers are with the slab held still, so by the reduced mass the stretch of a bond to one of its atoms is too low, by up to about half where that atom is much the lighter. Reactants and products are each at their lowest found, and apart, from runs that aren't among those timed here. Free molecules and solids were relaxed in rev-vdW-DF2 too, in cells and meshes of their own, and each method has one cutoff for them and the slab. Atoms count as bonded within 1.22 times the sum of their covalent radii plus 0.1 Å, and hollows of different stacking aren't told apart.", "search": "The learned potential PET-MAD began 18 scans and 40 guesses with the bonds half made, and refined the lowest, which it also tried at 24 other places. Another learned potential climbed from 32 copies of the lowest tops. DFT tried 1 of the lowest paths, and a lower one may exist. Moves between sites and conformers are taken to be faster than the step. One calculator jumped between all these structures, which is the likely cause of any warning on its trajectory's energy.", "known_errors": ["Against 15 barriers of small molecules on Ru, Rh, Ir and NiAl, derived from measurements (three are those of functionals that match molecular beams, one of them RPBE), the mean absolute error was 0.41 eV (46% of the mean size) in rev-vdW-DF2, 0.50 (55%) in r²SCAN+rVV10, 0.35 (39%) in optB88-vdW and 0.16 (18%) in RPBE. On average rev-vdW-DF2 put the 7 from the gas 0.56 eV (77%) too low, the 5 splittings on the surface 0.29 eV (31%) too low and the 3 recombinations 0.28 eV (22%) too high. In rev-vdW-DF2, 29 differences between them of over 0.2 eV (0.87 on average) were 58% off, and 86% had the right sign. So rev-vdW-DF2 missed our pass mark (0.2 eV and 25%, with differences under 50% off and 85% right in sign). RPBE met it. Trends between faces are barely tested. No measured case had a halogen, a precursor or a large ligand, or was on Mo or a silicide.", "A random 162 steps were searched again on PET-MAD alone, about three times as hard and from another seed. In rev-vdW-DF2 its top was over 0.1 eV lower (about 14% of a typical barrier) in 24, and that much higher in 11. Only 10 of the lower ones were converged saddles that lead to the products, and those were at most 0.5 eV lower.", "As a test of the program alone, VASP made r²SCAN+rVV10 single points on the same structures for 1099 steps of smaller fragments without spin. Its barriers differed from our DFT code's by a mean 0.004 eV (0.6% of their mean size), and by at most 0.03."], "outcome": "The top is a saddle that was converged on DFT's forces, with a negative curvature along its mode. DFT relaxations from its two sides gave the structures before and after it. Those could stop at 0.05 eV/Å, so either may be a shelf and no true minimum.", "top_above_the_reactants_eV": {"rev-vdW-DF2": 1.38, "r²SCAN+rVV10": 1.61, "optB88-vdW": 1.36, "RPBE": 1.42, "range": "0.25 eV, 17% of their mean size (0.25 eV without RPBE)"}, "top_above_the_free_molecule_eV": {"rev-vdW-DF2": -1.16, "r²SCAN+rVV10": -1.24, "optB88-vdW": -1.23, "RPBE": -0.47, "range": "0.77 eV, 75% of their mean size (0.08 eV without RPBE)", "signs": "agree"}, "reaction_energy_eV": {"rev-vdW-DF2": 0.55, "r²SCAN+rVV10": 0.73, "optB88-vdW": 0.45, "RPBE": 0.55, "range": "0.28 eV, 49% of their mean size (0.28 eV without RPBE)", "signs": "agree"}, "rates": {"about": "By transition-state theory, at kT/h over the highest in free energy of the top and the two sides, with no tunnelling, diffusion or count of equivalent paths. Where two fragments meet, a constant is per site, and is to be multiplied by both coverages. The adsorbate's atoms vibrate harmonically on a rigid slab, with imaginary modes and those under 50 cm⁻¹ raised to that, which understates the entropy of what is loosely bound.", "°C": [200, 300, 400], "forward": {"rev-vdW-DF2_zero_point_change_to_the_top_eV": -0.22, "rev-vdW-DF2_prefactor_over_the_top_at_300_°C_per_s": "1.3e+13", "log10_rate_constant_per_s": {"rev-vdW-DF2": [0.7, 3.0, 4.5], "r²SCAN+rVV10": [-1.7, 1.0, 2.8], "optB88-vdW": [0.9, 3.1, 4.7], "RPBE": [0.3, 2.6, 4.2], "range": [2.6, 2.1, 1.9], "range_without_RPBE": [2.6, 2.1, 1.9]}}, "backward": {"rev-vdW-DF2_zero_point_change_to_the_top_eV": -0.05, "rev-vdW-DF2_prefactor_over_the_top_at_300_°C_per_s": "6.7e+12", "log10_rate_constant_per_s": {"rev-vdW-DF2": [4.6, 6.0, 7.1], "r²SCAN+rVV10": [4.1, 5.6, 6.7], "optB88-vdW": [3.7, 5.3, 6.5], "RPBE": [4.1, 5.7, 6.7], "range": [0.9, 0.7, 0.6], "range_without_RPBE": [0.9, 0.7, 0.6]}}, "from_the_gas": {"about": "Of an ideal gas that is trapped at every collision, and then either leaves or takes this step, on 15 sites a nm².", "collisions_per_site_and_s_at_10_Pa": [15000.0, 14000.0, 13000.0], "log10_chance_per_collision": {"rev-vdW-DF2": [0.0, 0.0, 0.0], "r²SCAN+rVV10": [0.0, 0.0, 0.0], "optB88-vdW": [0.0, 0.0, 0.0], "RPBE": [0.0, -0.1, -0.3], "range": [0.0, 0.1, 0.3], "range_without_RPBE": [0.0, 0.0, 0.0]}}}, "in_rev-vdW-DF2": {"apart": {"CH2NH*": "C to 1 Al; N to 2 Al", "CH2N*": "C to 1 Al; N to 2 Al", "H*": "H to 1 Al"}, "along_the_path": {"before": {"eV_against_the_top_on_the_structures_mesh": -1.37, "parting_N4–H5_Å": 1.03, "bonded": "C to 1 Al; N to 2 Al"}, "top": {"eV_against_the_top_on_the_structures_mesh": 0.0, "parting_N4–H5_Å": 1.56, "bonded": "C to 1 Al; N to 2 Al; H to 1 Al"}, "after": {"eV_against_the_top_on_the_structures_mesh": -0.63, "parting_N4–H5_Å": 2.92, "bonded": "C to 1 Al; N to 2 Al; H to 1 Al"}}, "at_the_top": {"bonds_to_the_slab_Å": {"C1–Al(s)": [2.08], "N4–Al(s)": [1.9, 1.9], "H5–Al(s)": [1.86]}, "own_bonds_Å": {"C1–H2": 1.1, "C1–H3": 1.1, "C1–N4": 1.46}, "bader_charge_e": -2.17, "bader_charges_e": {"C1": -0.25, "H2": 0.01, "H3": 0.01, "N4": -1.6, "H5": -0.32}, "work_function_eV": {"clean": 4.06, "with_it": 4.06}, "largest_move_of_a_slab_atom_Å": 0.46, "wavenumbers_cm-1": "1281i 194 265 392 444 471 616 682 849 1004 1094 1133 1419 2925 2985", "structure_Å": "C1 0.00 0.00 1.98; H2 -0.72 0.56 2.60; H3 0.56 -0.72 2.60; N4 0.86 0.86 1.17; H5 1.94 1.94 1.49; Al(s) -0.95 -0.95 0.39; Al(s) 2.04 -0.05 -0.02; Al(s) -0.03 2.03 -0.03; Al(s) 2.96 2.97 0.32"}}, "notes": ["No barrier was sought between the gas and its adsorbed state."], "run_times": ["a search for a fragment's poses with the learned potential PET-MAD (93 atoms): 245 s on 16 vCPUs (AMD EPYC).", "a search for a step's saddles with the learned potential PET-MAD (93 atoms): 709 s on 16 vCPUs (AMD EPYC).", "rev-vdW-DF2 search for a saddle and its ends in our DFT code, with the learned potential PET-MAD choosing the steps (93 atoms): 758 s on 16 vCPUs (AMD EPYC).", "rev-vdW-DF2 relaxation of a slab in our DFT code (88 atoms): 45 s on 16 vCPUs (AMD EPYC).", "rev-vdW-DF2 single point on a slab in our DFT code, with a search for lower electronic states, 3 runs (88 to 93 atoms): 23 to 221 s each on 16 vCPUs (AMD EPYC).", "r²SCAN+rVV10 single point on a slab in our DFT code, with a search for lower electronic states, 2 runs (88 to 93 atoms): 96 to 156 s each on 16 vCPUs (AMD EPYC).", "optB88-vdW single point on a slab in our DFT code, with a search for lower electronic states, 2 runs (88 to 93 atoms): 29 to 64 s each on 16 vCPUs (AMD EPYC).", "RPBE single point on a slab in our DFT code, with a search for lower electronic states, 2 runs (88 to 93 atoms): 28 to 52 s each on 16 vCPUs (AMD EPYC).", "searches for saddles and their ends with a learned potential, and not DFT (93 atoms): 31 s on one shared H100.", "rev-vdW-DF2 force constants of an adsorbate by finite differences in our DFT code (93 atoms): 750 s on 16 vCPUs (AMD EPYC)."]}